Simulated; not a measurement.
{"material": "amorphous Ge₂₃Ga₅Se₇₂", "nominal_atomic_percent": {"Ga": 5.0, "Ge": 23.0, "Se": 72.0}, "how_its_cells_were_made": "A learned potential (a NEP) cooled 6 melts of about 100 atoms (starting temperature 1200 K) at 0.7 K/ps, under 0.3 GPa, and another, PET-MAD, annealed them. VASP, in r²SCAN+rVV10 without spin, then relaxed each glass's atoms and volume at 0 K. The melts were cooled under a load, which was chosen to bring six trial glasses near their measured densities. So fast a quench leaves more disorder than a real glass has, and the composition may really crystallise or unmix.", "cell": "Number 5 of 6. One cell's values scatter about the glass's.", "atoms_in_the_cell": {"Ga": 4, "Ge": 23, "Se": 71}, "structure": {"method": "A learned potential's quench, last relaxed in r²SCAN+rVV10 by our DFT code.", "cubic_cell_side_angstrom": 14.505, "positions_angstrom": {"Ga": [[10.01, 2.15, 8.85], [6.65, 2.33, 9.91], [9.16, 3.08, 12.68], [6.87, 5.76, 12.0]], "Ge": [[13.68, 9.56, 12.66], [6.03, 8.77, 14.16], [7.06, 2.1, 6.49], [12.26, 5.78, 4.12], [9.29, 0.4, 0.71], [1.56, 7.29, 13.13], [9.68, 11.1, 7.13], [12.16, 12.78, 6.57], [6.45, 5.38, 4.47], [6.23, 8.65, 3.27], [1.89, 4.85, 1.06], [7.5, 10.06, 8.8], [13.89, 14.45, 4.08], [10.17, 5.62, 10.33], [0.53, 13.02, 12.82], [13.64, 2.74, 9.07], [4.99, 12.33, 3.87], [1.61, 0.95, 10.51], [9.24, 7.11, 2.25], [14.04, 3.4, 3.26], [11.66, 12.37, 14.0], [12.76, 6.04, 7.68], [7.5, 0.24, 3.11]], "Se": [[2.47, 8.42, 0.47], [11.41, 6.96, 5.97], [5.18, 7.44, 12.41], [9.36, 12.84, 14.0], [2.35, 5.09, 13.24], [2.39, 8.33, 11.1], [8.57, 9.16, 3.26], [9.17, 7.21, 14.34], [6.93, 0.68, 0.85], [6.44, 12.59, 11.21], [3.15, 10.73, 6.66], [4.65, 11.27, 11.93], [4.05, 12.79, 6.04], [2.08, 12.94, 1.66], [9.42, 4.41, 8.49], [12.03, 1.15, 9.65], [0.96, 1.71, 4.13], [12.28, 0.48, 5.72], [5.91, 7.54, 5.34], [9.23, 1.23, 6.72], [5.01, 2.58, 11.97], [11.5, 10.36, 12.66], [9.47, 8.94, 8.1], [3.92, 0.66, 11.01], [4.43, 10.22, 2.99], [0.1, 9.05, 8.08], [12.5, 12.08, 1.72], [12.14, 6.87, 9.78], [12.91, 3.77, 7.11], [10.94, 11.32, 5.14], [6.7, 4.46, 6.63], [3.57, 3.57, 2.2], [8.19, 11.08, 10.85], [0.43, 2.23, 12.13], [0.56, 9.68, 10.45], [10.98, 4.52, 12.19], [0.13, 5.48, 4.29], [10.61, 2.01, 14.24], [0.31, 12.28, 4.5], [5.43, 4.39, 10.3], [1.37, 7.0, 2.02], [12.9, 14.07, 12.91], [8.32, 9.35, 14.06], [13.69, 7.31, 13.26], [0.82, 10.85, 13.76], [11.71, 3.47, 3.73], [8.61, 1.45, 10.86], [14.41, 4.13, 10.85], [3.8, 14.11, 2.73], [5.67, 7.25, 1.46], [11.63, 7.06, 2.24], [8.42, 7.13, 10.82], [14.45, 12.19, 6.82], [1.18, 1.71, 8.35], [1.09, 13.14, 10.51], [8.43, 5.03, 3.17], [5.63, 1.18, 8.14], [5.61, 8.65, 8.85], [4.89, 10.89, 14.23], [0.53, 6.85, 7.67], [3.99, 10.35, 8.8], [7.37, 11.7, 7.09], [10.94, 12.55, 8.56], [14.38, 3.58, 0.93], [9.84, 0.37, 3.03], [13.15, 14.38, 1.81], [4.15, 5.22, 3.79], [2.35, 14.03, 14.01], [6.08, 1.67, 4.35], [7.33, 12.49, 3.75], [7.19, 4.06, 13.62]]}}, "density": {"method": "The volume that VASP's r²SCAN+rVV10 gave after the learned potential's quench.", "known_error": "It was about 4% under the measured density in 32 chalcogenide glasses and films.", "g_per_cm3": 4.11}, "thermal_conductivity": {"method": "Calculated by the harmonic theory of Allen and Feldman, in r²SCAN+rVV10 without spin, by our plane-wave PAW DFT code. That relaxed the cell's atoms again at its volume, to 0.003 eV/Å, and found its force constants by perturbation theory, at 420 eV and Γ. They were interpolated to 4×4×4 wavevectors, with the long-ranged forces of the Born charges. A mode's diffusivity sums its couplings to the others by the heat flux, and we gave that sum's delta function a Gaussian's standard deviation of 0.4 meV, which is four spacings of the lower half of the modes. The modes have Bose–Einstein statistics, and the structure is frozen at every temperature. Anharmonicity, the long free paths of sound waves, any electrons' heat and a film's interfaces are left out.", "known_error": "It usually reads low, and it failed its check on changes. For about 35 chalcogenide glasses and films at room temperature, it gave a median of about 0.75 of the measured value, and 0.6 to 1.15 for eight in ten. Most bulk selenides read about 0.7, as did Ge₂Sb₂Te₅, the best-measured film, while one laboratory's films and two Te-rich glasses mostly read high. It followed the changes among bulk Ge–Ga–Se glasses, but among like tellurides it did worse than assuming none. Other temperatures are unchecked, and many such glasses soften or crystallise below 600 K.", "at_300_k_w_per_m_k": 0.149, "along_x_y_and_z_at_300_k_w_per_m_k": [0.153, 0.131, 0.163], "by_temperature_w_per_m_k": {"100 K": 0.131, "150 K": 0.141, "200 K": 0.145, "250 K": 0.148, "300 K": 0.149, "400 K": 0.15, "500 K": 0.151, "600 K": 0.151}}, "dielectric_response": {"method": "Perturbation theory in r²SCAN+rVV10 by our DFT code, on one shifted k-point, with the ions' part from the harmonic modes at Γ. One soft mode can dominate that part in a cell.", "known_error": "These weren't checked against measurements, and defect levels in a quenched cell's gap can inflate them. In 99 chalcogenide cells the electronic constant was a median 6% above that of a method in VASP, and the static one 9%.", "electronic_dielectric_constant": 6.29, "static_dielectric_constant": 8.81, "mean_born_charges_e": {"Ga": 2.35, "Ge": 2.45, "Se": -0.92}}, "run_times": ["r²SCAN+rVV10 relaxation, perturbation theory with a field and Allen–Feldman sums in our DFT code (98 atoms): 3,525 s on 16 vCPUs (AMD EPYC)."]}